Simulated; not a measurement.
{"formula": "SrNiCu3", "space_group": "Cmcm", "property": "Bader charges", "method": {"name": "r²SCAN, with Bader's analysis of the density", "program": "our DFT code", "known_error": "In our tests on over 100 crystals, our DFT code's and VASP's mean charges of an element differed by 0.01 e in the median, and by about 0.3 e at most, in perchlorates, where our DFT code's match a calculation with all the electrons."}, "notes": ["Sites are numbered by element in the order of the structure's list, and are given only where an element's atoms differ by 0.05 e or more.", "A Bader charge is not an oxidation state: in a salt it's usually smaller, and in an alloy it also counts how the atoms share the space.", "Our own script averages the atoms' charges, and gives any maximum of the density on a bond between two like atoms of a non-metal or metalloid to those atoms.", "Electrons between the atoms, as in an electride, count as an atom's unless the density has a maximum there."], "values": {"mean_charges_e": {"Sr": 1.29, "Ni": -0.32, "Cu": -0.32}, "charges_of_unlike_sites_e": {"Cu1": -0.26, "Cu2": -0.35}, "mean_basin_volumes_Å3": {"Sr": 17.6, "Ni": 14.7, "Cu": 16.0}}, "structure": {"cell": {"a": 5.848, "b": 11.502, "c": 4.774}, "sites": [["Sr", "4c", 0, 0.3973, 0.25], ["Ni", "4a", 0, 0, 0], ["Cu", "4c", 0, 0.8091, 0.25], ["Cu", "8g", 0.204, 0.1559, 0.25]], "relaxed_in": "r²SCAN", "starting_structure": "a calculated one from the Alexandria database"}, "ground_state": {"method": "r²SCAN", "program": "our DFT code", "energy_above_hull_meV_per_atom": 97, "magnetic_order": "none"}, "run_times": {"this_property": ["Our DFT code, r²SCAN single point with Bader charges (10 atoms, 504 k-points): 57 s on 4 vCPUs (Intel Xeon)."]}}